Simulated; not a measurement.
{"formula": "WTe2", "space_group": "Pmn2_1", "property": "electron–phonon coupling and superconductivity", "method": {"name": "An attempt at harmonic phonons and their coupling to the electrons by linear response in r²SCAN, without spin–orbit coupling, and then at the isotropic Eliashberg equations, with an assumed μ* of 0.13, the conventional value (arXiv:cond-mat/9604124), which we take at the phonons' root mean square energy", "program": "dft"}, "notes": ["Spin–orbit coupling is left out, which may matter with W.", "The second relaxation and the linear response have no dispersion forces."], "caution": "Some of these results are doubtful; see the notes after them.", "structure": {"cell": {"a": 3.5, "b": 6.278, "c": 14.383}, "sites": [["W", "2a", 0, 0.0565, 0], ["W", "2a", 0, 0.5882, 0.4853], ["Te", "2a", 0, 0.1921, 0.3914], ["Te", "2a", 0, 0.3144, 0.8481], ["Te", "2a", 0, 0.6603, 0.0938], ["Te", "2a", 0, 0.8453, 0.6371]], "relaxed_in": "r²SCAN+rVV10", "starting_structure": "a calculated one from the Materials Project"}, "values": {"electron_phonon_coupling_lambda": null, "superconducting_temperature_K": null}, "ground_state": {"method": "r²SCAN+rVV10", "program": "dft", "energy_above_hull_meV_per_atom": 0, "magnetic_order": "none"}, "notes_on_the_results": {"notes": ["No value is given. It is a semimetal or a poor metal, with a plasma energy of 0.8 eV in r²SCAN, whose few carriers depend too much on the functional and the mesh.", "λ isn't converged: on half as many points along each axis of the mesh for the Fermi surface, it differs by 52%. The run's numbers follow all the same. They may be far off.", "The DFT code relaxed the crystal again in r²SCAN, where its volume is 5.8% larger, its cell's proportions change by 5%, its atoms move by up to 0.14 Å and its space group becomes Pnma. Linear response gave its harmonic phonons and their coupling to the electrons, on a mesh that stands for a supercell 12 Å wide. The electrons' smearing of 0.4 eV, with which the phonons were calculated, can hide a weak charge-density wave.", "Coupling: λ = 0.33, with 0.12 states per eV per atom at r²SCAN's Fermi level. The density of states is averaged over much less than 0.1 eV, and a mean over that range differs from it. The phonons that couple have a logarithmic mean of 5.4 meV and a root mean square of 9.4 meV, so λ⟨ω²⟩ = 30 meV². That product goes inversely as the mass of the atoms that move, so it weighs light atoms most, and compares the strength of scattering only between crystals of like masses. The highest phonon is 29.8 meV.", "Phonons under 5.2 meV give half of λ. By wavevector, the 5% of the zone that couples most strongly gives half. The three lowest of the 36 branches give 36%. By the atoms that move, W gives 0.14 and Te gives 0.19.", "Transition: the isotropic Eliashberg equations give none down to 0.1 K with an assumed repulsion of μ* = 0.13, or even 0.10.", "The coupling makes the electrons 1 + λ = 1.33 times as heavy, and with that their heat capacity over the temperature is γ = 1.11 mJ/(mol K²) per formula unit. The bands alone give a plasma energy of E = 0.8 eV and a Fermi speed of v = 0.23 × 10⁶ m/s, in the mean over directions. With no isotropic transition, no gap, penetration depth or coherence length is given.", "With an eighth of the points on the mesh for the Fermi surface, λ comes out 52% higher. That is usually mostly the coarser mesh's own error, and no error bar. The density of states on the mesh for the Fermi surface is 7% above the converged one, so λ is probably about as much too high. The phonons' own mesh wasn't refined. The phonons were calculated directly at only some of the wavevectors that would double the primitive cell, so an instability there could be missed. They are only interpolated at q = (0, 0, 0.5), q = (0, 0.5, 0), q = (0, 0.5, 0.5), q = (0.5, 0, 0), q = (0.5, 0, 0.5) and q = (0.5, 0.5, 0.5) in the reciprocal axes of the cell that it relaxes to, in another space group. The usual correction of the interpolated phonons, from the Fermi surface's mesh, couldn't be had, so they are interpolated plainly, which can put λ a fifth or more off.", "The remaining notes are on the crystal's structure and ground state.", "The ground state's bands, in r²SCAN+rVV10, touch or overlap only slightly, and that functional can close a real gap."], "on_the_method": {"known_error": "In our tests on 39 superconductors it gave 0.3 to 5.5 times the measured transition temperature, and typically 1.3 times, on 20 its λ was typically 1.5 times the value inferred from experiment, and a few metals that hardly superconduct, or don't, got transitions of up to 12 K. Those runs had passed the checks that this one failed."}}, "run_times": {"this_property": ["r²SCAN single point (12 atoms, 30 k-points): 9 s on 4 vCPUs (AMD EPYC).", "r²SCAN relaxation, 2 runs (12 atoms): 22 s (140 k-points, 8 steps) and 35 s (294 k-points, 6 steps) on 16 vCPUs (AMD EPYC).", "r²SCAN DFPT electron–phonon coupling with its ground state, Boltzmann resistivity and Eliashberg equations (12 atoms, 162 k-points, 6-point q-mesh, 3,072-point fine k- and q-mesh): 2.9 h on 60 vCPUs (Intel Xeon).", "Together these used 174 vCPU-hours."]}}